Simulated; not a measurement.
{"formula": "V2Co3Si", "space_group": "P6_3/mmc", "property": "relaxed structure and formation energy", "method": {"name": "r²SCAN", "program": "dft", "known_error": "On magnetic metals in our tests, it missed measured formation enthalpies by 0.08 eV per atom and volumes by 2% on average. Its competing phases and elements may have used any of our builds. Put on one zero, their energies agreed within 0.13 meV per atom in nine of ten, but about one magnetic run in fifty ended in another state."}, "notes": ["A learned potential took the relaxation's first steps, and DFT finished it. No distortion of lower symmetry was looked for, except any that an order of spins or orbitals brings, so the crystal may be unstable against one.", "The hull is built from a list of measured and predicted phases of these elements, in the same method. Most of those were relaxed by a learned potential and then loosely by DFT, which in a few left the potential's cell as it was.", "In our tests the cohesive energies of 22 transition metals missed by 0.4 eV per atom on average, and a compound carries its elements' errors in proportion.", "The states at the Fermi level are averaged over about 0.1 eV.", "The formation energy is relative to bcc V, ferromagnetic fcc Co (lower in r²SCAN than its usual form) and diamond Si.", "Our list of phases has no other structure of this formula, so none was compared.", "r²SCAN puts the magnetic metals Cr, Fe and Co too low in energy beside many of their compounds, so one that has been made can seem unstable, most of all where that element is among its competing phases. In our tests, the formation energies of CoSb, Co₂P, Zr₂Co, HfCo₂, FeGe, FeSi and Cr₃Si lay about 0.1 to 0.2 eV per atom above measured ones, but those of Pt's alloys with Cr or Fe (CrPt₃, FePt, FePt₃ and Fe₃Pt) lay about as far below.", "r²SCAN can give a metal moments that are too large, or that the real one lacks, and can choose the wrong order."], "structure": {"cell": {"a": 4.695, "c": 7.283}, "sites": [["V", "4f", "1/3", "2/3", 0.0634], ["Co", "6h", 0.8281, 0.6562, 0.25], ["Si", "2a", 0, 0, 0]], "relaxed_in": "r²SCAN", "before_relaxation": {"source": "a calculated one from the Alexandria database", "space_group": "P6_3/mmc", "cell": {"a": 4.724, "c": 7.201}, "sites": [["V", "4f", "1/3", "2/3", 0.0683], ["Co", "6h", 0.8277, 0.6554, 0.25], ["Si", "2a", 0, 0, 0]]}}, "values": {"formation_energy_eV_per_atom": -0.291, "energy_above_hull_meV_per_atom": 71, "cohesive_energy_eV_per_atom": 4.99, "band_gap_eV": 0.0, "states_at_fermi_level_per_eV_per_atom": 0.86, "unenhanced_sommerfeld_coefficient_mJ_per_K2_per_mol_of_atoms": 2.03, "density_g_per_cm3": 7.33, "volume_Å3_per_atom": 11.59, "magnetic_order": "antiferromagnetic", "kind_of_order_is_decided_in_this_method": true, "net_moment_μB_per_formula_unit": 0.0, "dimensions_of_bonding": 3, "is_polar": false, "nearest_neighbours_Å": {"Co–Co": 2.27, "Co–Si": 2.3, "V–Co": 2.63}, "neighbours": {"V": "9 Co (3 at 2.63 and 6 at 2.71 Å), 4 V (1 at 2.72 and 3 at 2.86 Å) and 3 Si at 2.75 Å", "Co": "4 Co (2 at 2.27 and 2 at 2.42 Å), 2 Si at 2.30 Å and 6 V (2 at 2.63 and 4 at 2.71 Å) [icosahedron]", "Si": "6 Co at 2.30 Å and 6 V at 2.75 Å [icosahedron]"}, "shortest_distances_of_other_pairs_Å": {"Si–Si": 3.64}, "lowest_mixture_of_other_formulas": [{"formula": "Co2VSi", "space_group": "Fm-3m", "share_of_atoms": 0.667, "formation_energy_eV_per_atom": -0.465, "structure_is_from": "the Materials Project"}, {"formula": "VCo", "space_group": "Pm-3m", "share_of_atoms": 0.333, "formation_energy_eV_per_atom": -0.155, "structure_is_from": "the Materials Project"}], "energy_above_that_mixture_meV_per_atom": 71}, "notes_on_the_results": {"notes": ["The relaxed crystal is itself among the listed phases, one built by analogy with a form of Ta₂Co₃Si."]}, "run_times": {"relaxation_and_ground_state": ["The learned potential PET-OMat, first guess at the structure, which DFT may not use (12 atoms): 7 s on 4 vCPUs (Intel Xeon).", "r²SCAN single point, 15 runs (12 atoms): from 11 s (100 k-points, spin-polarised) to 62 s (320 k-points, spin-polarised, light settings) on 4 vCPUs (Intel Xeon), summing to 7.8 min.", "r²SCAN single point, 9 runs (spin-polarised): from 16 s (12 atoms, 847 k-points) to 64 s (12 atoms, 320 k-points, light settings) on 16 vCPUs (Intel Xeon), summing to 5.1 min.", "r²SCAN relaxation, 3 runs (12 atoms, spin-polarised): from 20 s (320 k-points, 7 steps) to 45 s (384 k-points, 8 steps) on 16 vCPUs (Intel Xeon), summing to 91 s.", "r²SCAN single point with band energies (12 atoms, 847 k-points, bands at 138 k-points, spin-polarised): 54 s on 16 vCPUs (Intel Xeon).", "Together these used 2.5 vCPU-hours."]}}